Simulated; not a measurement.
{"formula": "Y5Ga2", "space_group": "C2/c", "property": "Bader charges", "method": {"name": "r²SCAN, with Bader's analysis of the density", "program": "our DFT code", "known_error": "In our tests on over 100 crystals, our DFT code's and VASP's mean charges of an element differed by 0.01 e in the median, and by about 0.3 e at most, in perchlorates, where our DFT code's match a calculation with all the electrons."}, "notes": ["Sites are numbered by element in the order of the structure's list, and are given only where an element's atoms differ by 0.05 e or more.", "A Bader charge is not an oxidation state: in a salt it's usually smaller, and in an alloy it also counts how the atoms share the space.", "Our own script averages the atoms' charges, and gives any maximum of the density on a bond between two like atoms of a non-metal or metalloid to those atoms.", "Electrons between the atoms, as in an electride, count as an atom's unless the density has a maximum there.", "The remaining notes are on the crystal's structure and ground state.", "r²SCAN can give a metal moments that are too large, or that the real one lacks, and can choose the wrong order."], "values": {"mean_charges_e": {"Y": 1.1, "Ga": -2.75}, "charges_of_unlike_sites_e": {"Y1": 1.25, "Y2": 1.18, "Y3": 0.94}, "mean_basin_volumes_Å3": {"Y": 23.7, "Ga": 40.6}}, "structure": {"cell": {"a": 16.196, "b": 6.315, "c": 7.867, "beta": 96.9}, "sites": [["Y", "4e", 0, 0.1067, 0.25], ["Y", "8f", 0.0926, 0.3773, 0.92], ["Y", "8f", 0.2218, 0.0687, 0.3255], ["Ga", "8f", 0.1058, 0.1926, 0.5792]], "relaxed_in": "r²SCAN", "starting_structure": "a calculated one from the Alexandria database"}, "ground_state": {"method": "r²SCAN", "program": "our DFT code", "energy_above_hull_meV_per_atom": 24, "magnetic_order": "ferromagnetic"}, "run_times": {"this_property": ["Our DFT code, r²SCAN single point with Bader charges (14 atoms, 240 k-points, spin-polarised): 92 s on 16 vCPUs (AMD EPYC)."]}}